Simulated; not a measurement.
{"formula": "KTl3U2S6", "space_group": "C2/m", "property": "magnetic ground state among collinear orders", "method": {"name": "r²SCAN+rVV10", "program": "dft", "known_error": "On compounds of Ce, Yb and the actinides in our tests, it told rightly whether a magnet has a net moment or is an antiferromagnet in 29 of 41, and gave moments to 30 of 43 that have no magnetic order. Its competing phases and elements may have used any of our builds. Put on one zero, their energies agreed within 0.13 meV per atom in nine of ten, but about one magnetic run in fifty ended in another state."}, "notes": ["The moments are spins alone, and a site's is that within a sphere whose radius is about 0.4 of its atom's shortest bond.", "A label such as S1 counts that element's sites, in the structure's order.", "The values with spin–orbit coupling rest on a further run, with no atom moved and the spins started along c. All the others leave it out. A small change in an actinide's spin doesn't show that the coupling matters little.", "A partly filled 5f shell has several states in r²SCAN, and a calculation can end in one that is up to 0.1 eV per atom above the lowest, with another gap and another ranking of the magnetic orders.", "The moments on uranium are the spins alone, without the orbital moment, which opposes the spin and is usually as large or larger. The real moments on uranium, and their order, may be quite different, or they may vanish.", "r²SCAN puts the filled 5f levels of uranium too high and the empty ones too low, so the real gap may be much wider than r²SCAN's.", "With spin–orbit coupling a gap in r²SCAN+rVV10 is usually too narrow, so it needn't be nearer the real one than the gap without."], "caution": "Some of these results are doubtful; see the notes after them.", "values": {"magnetic_order": "antiferromagnetic", "kind_of_order_is_decided_in_this_method": false, "net_moment_μB_per_formula_unit": 0.0, "site_moments_μB": {"U": [1.86, -1.86], "S1": [0.03, -0.03], "S2": [0.05, -0.05], "S3": [0.07, -0.07]}, "with_spin_orbit": {"sizes_of_spin_moments_μB": {"U": 1.71}}, "without_it_on_the_same_k_points": {"sizes_of_spin_moments_μB": {"U": 1.86}}, "list_of_orders": [{"order": "the ground state's order (spins opposed in none of the U–U pairs at 4.14 Å, none at 4.18 Å, none at 7.42 Å and all at 7.49 Å)", "energy_meV_per_magnetic_atom": -13.3}, {"order": "spins opposed in none of the U–U pairs at 4.14 Å, none at 4.18 Å, all at 7.42 Å and none at 7.49 Å", "energy_meV_per_magnetic_atom": -12.9}, {"order": "spins opposed in none of the U–U pairs at 4.14 Å, all at 4.18 Å, all at 7.42 Å and all at 7.49 Å", "energy_meV_per_magnetic_atom": -11.4}, {"order": "spins opposed in none of the U–U pairs at 4.14 Å, all at 4.18 Å, none at 7.42 Å and none at 7.49 Å", "energy_meV_per_magnetic_atom": -11.2}, {"order": "spins opposed in all of the U–U pairs at 4.14 Å, half at 4.18 Å, half at 7.42 Å and none at 7.49 Å", "energy_meV_per_magnetic_atom": -1.4}, {"order": "parallel spins", "energy_meV_per_magnetic_atom": 0}]}, "structure": {"cell": {"a": 18.968, "b": 4.144, "c": 8.751, "beta": 105.03}, "sites": [["K", "2a", 0, 0, 0], ["Tl", "2c", 0, 0, 0.5], ["Tl", "4i", 0.3444, 0, 0.1717], ["U", "4i", 0.3282, 0, 0.6711], ["S", "4i", 0.1798, 0, 0.1283], ["S", "4i", 0.1786, 0, 0.5515], ["S", "4i", 0.466, 0, 0.7333]], "relaxed_in": "r²SCAN+rVV10", "starting_structure": "a calculated one from the Alexandria database"}, "ground_state": {"method": "r²SCAN+rVV10", "program": "dft", "energy_above_hull_meV_per_atom": 40}, "notes_on_the_results": {"notes": ["By their coarse meshes of k-points, the list's energies can be several meV off.", "The magnetic order is undecided, since the lowest states are too close to rank with confidence. One of them has a net moment of 4.0 μB per formula unit, and the values are for another. Spins are parallel out to 7.42 Å, and opposed in all of the U–U pairs at 7.49 Å and in all at 7.85 Å. The spins form (100) layers 2.9 to 6.3 Å apart, two up and two down.", "This is the lowest state found from 11 collinear starts. The list's distances and energies, per U, are from rougher runs with fewer k-points, on the structure relaxed from parallel spins. With the full k-points, and relaxed only where that promised a gain, this state lies 0.4 meV per U below parallel spins. Relaxing this order promised next to no gain, so its structure is the one to which the parallel start relaxed. In rougher runs, whose k-points may differ, another magnetic order lies only 1.9 meV per U above the one that is given, and has a gap in r²SCAN+rVV10 that is about 0.3 eV wider. The list leaves out further states, from −10.7 up."]}}